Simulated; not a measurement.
{"formula": "NiPt2Zn", "space_group": "Cmmm", "property": "magnetic moments under pressure", "method": {"name": "r²SCAN, from cells of slightly less and more volume with the shape and atoms relaxed, at 0 K", "program": "dft", "known_error": "In our tests of r²SCAN on three strongly magnetic metals, the net moment's fall with pressure was within 12% of the measured one in two of them, but three times too small in YFe₂, and in 29 crystals whose d ln m/d ln V was 1 or more, another meta-GGA found no magnetic order in half, and typically differed by a factor of two in the rest."}, "notes": ["The values leave out spin–orbit coupling.", "The remaining notes are on the crystal's structure and ground state.", "r²SCAN can give a metal moments that are too large, or that the real one lacks, and can choose the wrong order."], "caution": "The crystal's structure or ground state is in some doubt; see the notes after the results.", "values": {"log_moment_slope_with_log_volume": 1.16, "hydrostatic_bulk_modulus_GPa": 214}, "structure": {"cell": {"a": 5.559, "b": 7.02, "c": 2.787}, "sites": [["Ni", "2a", 0, 0, 0], ["Pt", "4f", 0.25, 0.25, 0.5], ["Zn", "2b", 0.5, 0, 0]], "relaxed_in": "r²SCAN", "starting_structure": "a calculated one from the Alexandria database"}, "ground_state": {"method": "r²SCAN", "program": "dft", "energy_above_hull_meV_per_atom": 6, "magnetic_order": "ferromagnetic", "kind_of_order_is_decided_in_this_method": false}, "notes_on_the_results": {"notes": ["With 2% less and more volume (steps of 0.02 in ln V), and the shape and atoms relaxed, in the same magnetic order, the pressure changes by +4.50 and −4.07 GPa, which is a bulk modulus of 214 GPa. Each 1% of volume changes a by 0.29%, b by 0.42% and c by 0.29%.", "The integral of the spin density's size, which is 0.34 μB per atom, changes by −2.45% when squeezed and by +2.20% when stretched, so d ln m/d ln V is 1.16. The net moment changes by −0.023 and +0.020 μB per formula unit.", "The remaining notes are on the crystal's structure and ground state.", "The magnetic order is undecided, since the lowest states are too close to rank with confidence."]}, "run_times": {"this_property": ["r²SCAN relaxation in a fixed cell, 8 runs (4 atoms, 3,744 k-points, spin-polarised, 1 step): 19 to 35 s each on 16 vCPUs, summing to 3.6 min."]}}